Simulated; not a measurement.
{"series": "XPS lines: Interstitials at interface 1, in a stack of monoclinic HfO₂(001) between TiN(111) electrodes, by the element", "what_changes": "the element. The atom with the hole differs too, as each member says", "about": "These values are gathered from the members' own records, and the series may have further members that aren't given here. A pair of members is compared in the methods that have both. The methods disagree on it if two put it in opposite orders, each by more than any stated margin, and it's otherwise too close to tell if one is within that margin. Signs are counted likewise. A percentage is null where the mean size is within the margin. Agreement between methods doesn't show that they're right.", "quantities": [{"quantity": "the change that the defect makes in an atom's O 1s binding energy, in eV", "methods_and_checks": ["XPS binding energies by ΔSCF in VASP 6.6.1, with plane waves to 420 eV and PAW potentials, in the meta-GGA r²SCAN, the meta-GGA LAK and the GGA PBEsol, each self-consistent. A binding energy is the total energy with one core electron taken from one atom, less the ground state's, with the atoms held. The valence electrons relax about the hole. The hole is spherical and has no spin, and the other core electrons are frozen, so there are no multiplets, spin–orbit splittings, satellites or widths. The structures were relaxed beforehand in our DFT code's r²SCAN. The runs have the one k-point (¼, ¼, 0), 0.2 eV of Gaussian smearing and no spin. The electron goes to the Fermi level, so the cell stays neutral. The hole's periodic images are removed by this study's own model of a Gaussian charge between grounded plates, with the oxide's calculated optical permittivity. The metal's electrons screen the hole, partly on its own atom, whose gain is counted in the bands within about 1 eV of the Fermi level. Holes are made only in the metal and within about 5.5 Å of it, since in so small a cell a further one and its images can pull the oxide's conduction band down to the Fermi level. The defect has the lowest form that a search found near its site, from starts that were built by rule or proposed by learned potentials. It's named as it was built, and its bonds show what it became. Only a few of the added and near atoms have a hole. Most near ones were picked for a bond to an added atom or for the largest change of their potential in our DFT code, so they aren't typical. The Fermi level sets its charge. Its own images are removed by that model too, with the static permittivity and a charge that is fitted to the far atoms' levels. Each binding energy is calculated as a difference from the same line in a gas, and put on an absolute scale by the measured O 1s at 539.9 eV in H₂O (as given in Huang, J. Chem. Theory Comput., 20, 7990, 2024). A shift uses no measured value. Against measurements, this study's HSE06 values (r²SCAN's at metals) were off on average by 0.32 eV (28.4%) in 55 shifts of atoms at interfaces or defects (with the right sign in 50 of the 51 of 0.3 eV or more), 0.33 eV (12.1%) in 16 shifts between layers (with the right sign in 16 of the 16 of 0.3 eV or more) and 0.42 eV (42% of a typical shift of 1 eV) in 38 lines counted from another element's or from a metal's Fermi level. Our marks are 25% with nine right signs in ten for each of the first two groups, and 0.5 eV for the third. By those, the first misses. Without GeO₂'s values, whose miss led us to change Ge's PAW file, the first group was 0.29 eV (26.6%) off, and the first misses. 49 more measured values have no calculated one. A measured peak's assignment to a bonding is itself often inferred, and some were measured on another shell, as Ga's and Ge's 3d. Of the shifts in the first two groups, O's 12 were 0.50 eV (32.1%) off. As a test of the frozen core, HSE06's shifts between gas molecules were set against all-electron ΔSCF in PySCF: O 1s was, on average over 15 shifts, 0.02 eV (1%) off. Each value is one atom's, in one small model, and atoms of one bonding differ by a few tenths of an eV in a glass. The core is frozen but for the hole."], "members": [{"member": "interstitial H, 0.9 Å outside the electrode's outer plane at interface 1: O167, 2.4 Å from the defect's centre, with bonds to three Hf", "r²SCAN": -0.01, "LAK": 0.01, "PBEsol": -0.02}, {"member": "interstitial N, 1.4 Å outside the electrode's outer plane at interface 1: O147, 3.1 Å from the defect's centre, with bonds to three Ti and two Hf", "r²SCAN": 0.13, "LAK": 0.15, "PBEsol": 0.1}, {"member": "interstitial O, 0.9 Å outside the electrode's outer plane at interface 1: O170, 2.5 Å from the defect's centre, with bonds to three Hf", "r²SCAN": -0.05, "LAK": -0.03, "PBEsol": -0.07}], "agreement": {"margin": 0.1, "all methods": {"on_each_member's_sign": {"agree": 0, "disagree": 0, "too_close_to_tell": 3}, "on_each_pair's_order": {"agree": 2, "disagree": 0, "too_close_to_tell": 1}}, "LAK against r²SCAN": {"on_each_member's_sign": {"agree": 1, "disagree": 0, "too_close_to_tell": 2}, "on_each_pair's_order": {"agree": 2, "disagree": 0, "too_close_to_tell": 1}, "mean_difference": 0.02, "mean_absolute_difference_as_percent_of_the_mean_size": null, "mean_absolute_difference_in_changes_between_members_as_percent_of_their_mean_size": 0.0}, "PBEsol against r²SCAN": {"on_each_member's_sign": {"agree": 0, "disagree": 0, "too_close_to_tell": 3}, "on_each_pair's_order": {"agree": 2, "disagree": 0, "too_close_to_tell": 1}, "mean_difference": -0.02, "mean_absolute_difference_as_percent_of_the_mean_size": null, "mean_absolute_difference_in_changes_between_members_as_percent_of_their_mean_size": 11.1}}}, {"quantity": "the change that the defect makes in an atom's Ti 2p binding energy, in eV", "methods_and_checks": ["XPS binding energies by ΔSCF in VASP 6.6.1, with plane waves to 420 eV and PAW potentials, in the meta-GGA r²SCAN, the meta-GGA LAK and the GGA PBEsol, each self-consistent. A binding energy is the total energy with one core electron taken from one atom, less the ground state's, with the atoms held. The valence electrons relax about the hole. The hole is spherical and has no spin, and the other core electrons are frozen, so there are no multiplets, spin–orbit splittings, satellites or widths. The structures were relaxed beforehand in our DFT code's r²SCAN. The runs have the one k-point (¼, ¼, 0), 0.2 eV of Gaussian smearing and no spin. The electron goes to the Fermi level, so the cell stays neutral. The hole's periodic images are removed by this study's own model of a Gaussian charge between grounded plates, with the oxide's calculated optical permittivity. The metal's electrons screen the hole, partly on its own atom, whose gain is counted in the bands within about 1 eV of the Fermi level. Holes are made only in the metal and within about 5.5 Å of it, since in so small a cell a further one and its images can pull the oxide's conduction band down to the Fermi level. The defect has the lowest form that a search found near its site, from starts that were built by rule or proposed by learned potentials. It's named as it was built, and its bonds show what it became. Only a few of the added and near atoms have a hole. Most near ones were picked for a bond to an added atom or for the largest change of their potential in our DFT code, so they aren't typical. The Fermi level sets its charge. Its own images are removed by that model too, with the static permittivity and a charge that is fitted to the far atoms' levels. Each binding energy is calculated as a difference from the same line in a gas, and put on an absolute scale by the measured Ti 2p₃/₂ at 465.4 eV in TiCl₄ (as given in Kahk, Faraday Discuss., 236, 364, 2022). A shift uses no measured value. Against measurements, this study's HSE06 values (r²SCAN's at metals) were off on average by 0.32 eV (28.4%) in 55 shifts of atoms at interfaces or defects (with the right sign in 50 of the 51 of 0.3 eV or more), 0.33 eV (12.1%) in 16 shifts between layers (with the right sign in 16 of the 16 of 0.3 eV or more) and 0.42 eV (42% of a typical shift of 1 eV) in 38 lines counted from another element's or from a metal's Fermi level. Our marks are 25% with nine right signs in ten for each of the first two groups, and 0.5 eV for the third. By those, the first misses. Without GeO₂'s values, whose miss led us to change Ge's PAW file, the first group was 0.29 eV (26.6%) off, and the first misses. 49 more measured values have no calculated one. A measured peak's assignment to a bonding is itself often inferred, and some were measured on another shell, as Ga's and Ge's 3d. As a test of the frozen core, HSE06's shifts between gas molecules were set against all-electron ΔSCF in PySCF: Ti 2p was, in one shift, 0.29 eV (7%) too large. Each value is one atom's, in one small model, and atoms of one bonding differ by a few tenths of an eV in a glass. The core is frozen but for the hole."], "members": [{"member": "interstitial H, 0.9 Å outside the electrode's outer plane at interface 1: Ti135, bonded to the added H, with bonds to three N, one H and one O", "r²SCAN": 0.02, "LAK": 0.0, "PBEsol": 0.05}, {"member": "interstitial N, 1.4 Å outside the electrode's outer plane at interface 1: Ti125, bonded to the added N, with bonds to four N and one O", "r²SCAN": 0.11, "LAK": 0.1, "PBEsol": 0.13}, {"member": "interstitial O, 0.9 Å outside the electrode's outer plane at interface 1: Ti126, bonded to the added O, with bonds to three N and three O", "r²SCAN": 0.32, "LAK": 0.3, "PBEsol": 0.34}], "agreement": {"margin": 0.1, "all methods": {"on_each_member's_sign": {"agree": 1, "disagree": 0, "too_close_to_tell": 2}, "on_each_pair's_order": {"agree": 2, "disagree": 0, "too_close_to_tell": 1}}, "LAK against r²SCAN": {"on_each_member's_sign": {"agree": 1, "disagree": 0, "too_close_to_tell": 2}, "on_each_pair's_order": {"agree": 2, "disagree": 0, "too_close_to_tell": 1}, "mean_difference": -0.0167, "mean_absolute_difference_as_percent_of_the_mean_size": 11.1, "mean_absolute_difference_in_changes_between_members_as_percent_of_their_mean_size": 3.3}, "PBEsol against r²SCAN": {"on_each_member's_sign": {"agree": 2, "disagree": 0, "too_close_to_tell": 1}, "on_each_pair's_order": {"agree": 2, "disagree": 0, "too_close_to_tell": 1}, "mean_difference": 0.0233, "mean_absolute_difference_as_percent_of_the_mean_size": 15.6, "mean_absolute_difference_in_changes_between_members_as_percent_of_their_mean_size": 3.3}}}, {"quantity": "the change that the defect makes in an atom's Hf 4f binding energy, in eV", "methods_and_checks": ["XPS binding energies by ΔSCF in VASP 6.6.1, with plane waves to 420 eV and PAW potentials, in the meta-GGA r²SCAN, the meta-GGA LAK and the GGA PBEsol, each self-consistent. A binding energy is the total energy with one core electron taken from one atom, less the ground state's, with the atoms held. The valence electrons relax about the hole. The hole is spherical and has no spin, and the other core electrons are frozen, so there are no multiplets, spin–orbit splittings, satellites or widths. The structures were relaxed beforehand in our DFT code's r²SCAN. The runs have the one k-point (¼, ¼, 0), 0.2 eV of Gaussian smearing and no spin. The electron goes to the Fermi level, so the cell stays neutral. The hole's periodic images are removed by this study's own model of a Gaussian charge between grounded plates, with the oxide's calculated optical permittivity. The metal's electrons screen the hole, partly on its own atom, whose gain is counted in the bands within about 1 eV of the Fermi level. Holes are made only in the metal and within about 5.5 Å of it, since in so small a cell a further one and its images can pull the oxide's conduction band down to the Fermi level. The defect has the lowest form that a search found near its site, from starts that were built by rule or proposed by learned potentials. It's named as it was built, and its bonds show what it became. Only a few of the added and near atoms have a hole. Most near ones were picked for a bond to an added atom or for the largest change of their potential in our DFT code, so they aren't typical. The Fermi level sets its charge. Its own images are removed by that model too, with the static permittivity and a charge that is fitted to the far atoms' levels. Each binding energy is calculated as a difference from the same line in a gas. A shift uses no measured value. Against measurements, this study's HSE06 values (r²SCAN's at metals) were off on average by 0.32 eV (28.4%) in 55 shifts of atoms at interfaces or defects (with the right sign in 50 of the 51 of 0.3 eV or more), 0.33 eV (12.1%) in 16 shifts between layers (with the right sign in 16 of the 16 of 0.3 eV or more) and 0.42 eV (42% of a typical shift of 1 eV) in 38 lines counted from another element's or from a metal's Fermi level. Our marks are 25% with nine right signs in ten for each of the first two groups, and 0.5 eV for the third. By those, the first misses. Without GeO₂'s values, whose miss led us to change Ge's PAW file, the first group was 0.29 eV (26.6%) off, and the first misses. 49 more measured values have no calculated one. A measured peak's assignment to a bonding is itself often inferred, and some were measured on another shell, as Ga's and Ge's 3d. As a test of the frozen core, HSE06's shifts between gas molecules were set against all-electron ΔSCF in PySCF: Hf 4f was, on average over 3 shifts, 0.29 eV (21%) too large. Each value is one atom's, in one small model, and atoms of one bonding differ by a few tenths of an eV in a glass. The core is frozen but for the hole."], "members": [{"member": "interstitial N, 1.4 Å outside the electrode's outer plane at interface 1: Hf159, bonded to the added N, with bonds to six O and one N", "note": "In r²SCAN, LAK and PBEsol the hole on Hf159 with the defect takes much of an electron from the metal, so its line is a well-screened state's, up to about 1 eV under the poorly screened one. In r²SCAN, LAK and PBEsol the hole on Hf159 in the clean stack takes much of an electron from the metal, so its line is a well-screened state's, up to about 1 eV under the poorly screened one.", "r²SCAN": 0.34, "LAK": 0.38, "PBEsol": 0.23}, {"member": "interstitial O, 0.9 Å outside the electrode's outer plane at interface 1: Hf158, bonded to the added O, with bonds to five O", "note": "In r²SCAN, LAK and PBEsol the hole on Hf158 with the defect takes much of an electron from the metal, so its line is a well-screened state's, up to about 1 eV under the poorly screened one. In r²SCAN, LAK and PBEsol the hole on Hf158 in the clean stack takes much of an electron from the metal, so its line is a well-screened state's, up to about 1 eV under the poorly screened one.", "r²SCAN": 0.04, "LAK": 0.06, "PBEsol": -0.06}], "agreement": {"margin": 0.1, "all methods": {"on_each_member's_sign": {"agree": 1, "disagree": 0, "too_close_to_tell": 1}, "on_each_pair's_order": {"agree": 1, "disagree": 0}}, "LAK against r²SCAN": {"on_each_member's_sign": {"agree": 1, "disagree": 0, "too_close_to_tell": 1}, "on_each_pair's_order": {"agree": 1, "disagree": 0}, "mean_difference": 0.03, "mean_absolute_difference_as_percent_of_the_mean_size": 15.8, "mean_absolute_difference_in_changes_between_members_as_percent_of_their_mean_size": 6.7}, "PBEsol against r²SCAN": {"on_each_member's_sign": {"agree": 1, "disagree": 0, "too_close_to_tell": 1}, "on_each_pair's_order": {"agree": 1, "disagree": 0}, "mean_difference": -0.105, "mean_absolute_difference_as_percent_of_the_mean_size": 55.3, "mean_absolute_difference_in_changes_between_members_as_percent_of_their_mean_size": 3.3}}}]}